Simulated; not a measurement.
{"formula": "CsNaPtH6", "space_group": "P312", "property": "relaxed structure and formation energy", "method": {"name": "r²SCAN", "program": "dft", "known_error": "On compounds other than oxides and halides in our tests, it missed measured formation enthalpies by 0.06 eV per atom and volumes by 1.6% on average. Its competing phases and elements may have used any of our builds. Put on one zero, their energies agreed within 0.13 meV per atom in nine of ten, but about one magnetic run in fifty ended in another state."}, "notes": ["A learned potential took the relaxation's first steps, and DFT finished it. No distortion of lower symmetry was looked for, except any that an order of spins or orbitals brings, so the crystal may be unstable against one.", "The values with spin–orbit coupling rest on a further run, with no atom moved. All the others leave it out.", "The hull is built from a list of measured and predicted phases of these elements, in the same method. Most of those were relaxed by a learned potential and then loosely by DFT, which in a few left the potential's cell as it was.", "In our tests the cohesive energies of 22 transition metals missed by 0.4 eV per atom on average, and a compound carries its elements' errors in proportion.", "The formation energy leaves out zero-point energy, which matters with so much hydrogen.", "The formation energy is relative to bcc Cs, bcc Na, fcc Pt and H₂ molecules.", "Our list of phases has no other structure of this formula, so none was compared.", "The gap in r²SCAN is typically 20 to 30% too narrow, by our tests.", "With spin–orbit coupling a gap in r²SCAN is usually too narrow, so it needn't be nearer the real one than the gap without."], "structure": {"cell": {"a": 5.411, "c": 6.033}, "sites": [["Cs", "1a", 0, 0, 0], ["Na", "1d", "1/3", "2/3", 0.5], ["Pt", "1f", "2/3", "1/3", 0.5], ["H", "6l", 0.4231, 0.0908, 0.6605]], "relaxed_in": "r²SCAN", "before_relaxation": {"source": "a calculated one from the Alexandria database", "space_group": "P312", "cell": {"a": 5.402, "c": 5.915}, "sites": [["Cs", "1a", 0, 0, 0], ["Na", "1d", "1/3", "2/3", 0.5], ["Pt", "1f", "2/3", "1/3", 0.5], ["H", "6l", 0.4216, 0.089, 0.6665]]}}, "values": {"formation_energy_eV_per_atom": -0.395, "energy_above_hull_meV_per_atom": 61, "cohesive_energy_eV_per_atom": 2.78, "band_gap_eV": 4.46, "gap_is_direct": false, "least_direct_gap_eV": 4.7, "density_g_per_cm3": 3.88, "volume_Å3_per_atom": 17.0, "magnetic_order": "none", "formation_energy_with_spin_orbit_eV_per_atom": -0.397, "band_gap_with_spin_orbit_eV": 4.26, "least_direct_gap_with_spin_orbit_eV": 4.5, "dimensions_of_bonding": 3, "is_polar": false, "nearest_neighbours_Å": {"Pt–H": 1.63, "Na–H": 2.31, "Cs–H": 2.92}, "neighbours": {"Cs": "6 H at 2.92 Å", "Na": "6 H at 2.31 Å", "Pt": "6 H at 1.63 Å [PtH₆ octahedron]", "H": "1 Pt at 1.63 Å, 1 Na at 2.31 Å and 1 Cs at 2.92 Å"}, "shortest_distances_of_other_pairs_Å": {"Na–Pt": 3.12}, "lowest_mixture_of_other_formulas": [{"formula": "Cs2PtH6", "space_group": "Fm-3m", "share_of_atoms": 0.5, "formation_energy_eV_per_atom": -0.476, "structure_is_from": "the Materials Project"}, {"formula": "Na2PtH6", "space_group": "Fm-3m", "share_of_atoms": 0.5, "formation_energy_eV_per_atom": -0.436, "structure_is_from": "the Materials Project"}], "energy_above_that_mixture_meV_per_atom": 61}, "notes_on_the_results": {"notes": ["Through its 6 H, Na shares edges with 3 Pt. Through its 6 H, Pt shares edges with 3 Na. That count leaves out Cs.", "No moments survive from a start with parallel spins.", "The band gap is indirect, from a point near k = (0, 0, 0.29) to L. The least direct gap lies at a point near k = (0, 0, 0.05). Here k is in the reciprocal axes of the conventional cell."]}, "run_times": {"relaxation_and_ground_state": ["The learned potential PET-MAD, first guess at the structure, which DFT may not use (9 atoms): 7 s on 4 vCPUs (AMD EPYC).", "r²SCAN single point, 3 runs (9 atoms): from 8 s (4×4×4 k-mesh) to 15 s (81 k-points, spin-polarised) on 4 vCPUs (Intel Xeon), summing to 32 s.", "r²SCAN relaxation (9 atoms, 81 k-points, 6 steps): 12 s on 4 vCPUs (Intel Xeon).", "r²SCAN single point with band energies, 2 runs (9 atoms, 81 k-points): 8 s (bands at 68 k-points) and 8 s (bands at 27 k-points) on 4 vCPUs.", "r²SCAN+SOC single point with band energies (9 atoms, 4×4×4 k-mesh, bands at 9 k-points): 12 s on 4 vCPUs (Intel Xeon).", "r²SCAN+SOC single point with band energies (9 atoms, 4×4×4 k-mesh, with a search for the band edges over many further k-points): 13 s on 16 vCPUs (Intel Xeon).", "Together these used 8.7 vCPU-minutes."]}}